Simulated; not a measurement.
{"formula": "Hf2TiN2", "space_group": "C2/m", "property": "dilute substitutional solute", "of": {"solute": "Al"}, "method": {"name": "r²SCAN supercell, relaxed in a fixed cell and corrected for its strain", "program": "dft", "known_error": "In pure non-magnetic metals, plain r²SCAN missed 22 measured heats of solution by 0.13 eV on average and up to 0.5, 32 changes of volume by 0.6 Å³ and up to 3.8, with transition metals' the worst, and 18 bindings with a vacancy by 0.07 eV and up to 0.2, and all three heats at saturation were 0.3 to 0.7 eV too high; no compound was checked."}, "notes": ["One atom of Al took the place of one of Ti or Hf or N in a supercell of 60 atoms that repeats every 9.3 Å, and the atoms were relaxed in the fixed cell. Each of five unlike sites was calculated.", "An element's sites are numbered in the order in which the structure lists them.", "The values leave out spin–orbit coupling."], "structure": {"cell": {"a": 10.046, "b": 4.618, "c": 6.15, "beta": 114.09}, "sites": [["Hf", "4i", 0.0182, 0, 0.2659], ["Hf", "4i", 0.3258, 0, 0.8957], ["Ti", "4i", 0.3525, 0, 0.3972], ["N", "4i", 0.1696, 0, 0.0856], ["N", "4i", 0.4943, 0, 0.7496]], "relaxed_in": "r²SCAN", "starting_structure": "a calculated one from the Alexandria database"}, "values": {"replaces": "Ti", "heat_of_solution_from_its_element_eV": 1.12, "chemical_potential_of_the_replaced_atom_for_that_heat_from_its_element_eV": -0.54, "heat_of_solution_at_saturation_eV": 1.8, "change_of_volume_Å3_per_solute_atom": -2.3}, "ground_state": {"method": "r²SCAN", "program": "dft", "energy_above_hull_meV_per_atom": 28, "magnetic_order": "none"}, "notes_on_the_results": {"notes": ["Its heat of solution on Ti is 1.12 eV, counted from fcc Al (space group Fm-3m). By these energies the host lies above a mixture of other phases, and so can't grow in equilibrium. The conditions that those would set stand in for its growth, and of them the one that favours the solute most is taken, with a chemical potential, counted from the element at 0 K, of −0.54 eV for Ti, in equilibrium with solid Hf₃N₂ from the Materials Project, solid HfTi₂N₂ from Alexandria and solid HfN from OQMD. The heat would be 1.83 eV on Hf1, 2.17 eV on Hf2, 4.36 eV on N1 and 4.38 eV on N2, in the growth that favours each. So those differences needn't be site preferences. The Al prefers the site of Ti to that of Hf1 by 0.71 eV where the host is grown poorest in Ti or Hf or N. At saturation the heat on Ti is 1.80 eV, with chemical potentials, counted from the elements at 0 K, of −0.68 eV for Al and −0.54 eV for Ti, in equilibrium with solid Hf₃N₂ from the Materials Project, solid HfTi₂N₂ from Alexandria, solid HfN from OQMD and solid Hf₃AlN from the Materials Project. That heat depends on how stable solid HfTi₂N₂ and solid HfN really are, for which only a predicted structure was used. The higher the heat at saturation, the less dissolves. The host lies 28 meV per atom above its competing phases of other formulas, and is taken as level with them for the chemical potentials, which is a convention: setting them by the host and some of those phases could move a heat by many times that much.", "With the Al on Ti, relaxing moves the nearest atoms: 3 N by 0.02 Å inwards. The Al ends 0.14 Å off the site, and as nearest neighbours has 3 N at 2.01 to 2.20 Å. By the cell's stress and the host's bulk modulus, each atom of Al would shrink the crystal by 2.3 Å³, or 18% of a mean atom's volume. This state has no moments, and no run started with one on the solute.", "On Hf1 the Al would change the volume by −4.7 Å³, and has 4 N at 2.06 to 2.27 Å. On Hf2 it would change the volume by −4.9 Å³, and has 5 N at 2.00 to 2.28 Å. On N1 it would change the volume by +16.8 Å³, and has 1 Ti at 2.32 Å and 5 Hf at 2.43 to 2.48 Å. On N2 it would change the volume by +15.5 Å³, and has 2 Ti at 2.28 to 2.31 Å and 4 Hf at 2.46 to 2.52 Å.", "No site between the atoms was calculated. Each cell was relaxed again after the Al had been pushed 0.3 Å off its place, so that no symmetry could hold it. That gained no more than 0.02 eV. A lower form may still have been missed. Zero-point motion and the entropy of vibrations are left out."]}, "run_times": {"this_property": ["Choice of a supercell: 3 s on 16 vCPUs (AMD EPYC).", "r²SCAN single point (10 atoms, 1,134 k-points): 52 s on 16 vCPUs (AMD EPYC).", "r²SCAN single point, 12 runs: from 39 s (10 atoms, 1,134 k-points) to 11 min (60 atoms, 189 k-points, spin-polarised) on 16 vCPUs, summing to 35 min.", "r²SCAN relaxation in a fixed cell, 16 runs (60 atoms, 3×3×3 k-mesh): from 43 s (4 steps) to 7.1 min (spin-polarised, 6 steps) on 16 vCPUs, summing to 30 min.", "Together these used 17 vCPU-hours.", "Its runs, timed or not, include those on the perfect crystal, but not any shared ones behind its elements' energies and its competing phases."]}}